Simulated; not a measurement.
{"formula": "BaCu2Au9", "space_group": "I4_1/amd", "property": "Bader charges", "method": {"name": "r²SCAN, with Bader's analysis of the density", "program": "our DFT code", "known_error": "In our tests on over 100 crystals, our DFT code's and VASP's mean charges of an element differed by 0.01 e in the median, and by about 0.3 e at most, in perchlorates, where our DFT code's match a calculation with all the electrons."}, "notes": ["A Bader charge is not an oxidation state: in a salt it's usually smaller, and in an alloy it also counts how the atoms share the space.", "Our own script averages the atoms' charges, and gives any maximum of the density on a bond between two like atoms of a non-metal or metalloid to those atoms.", "Electrons between the atoms, as in an electride, count as an atom's unless the density has a maximum there.", "The values leave out spin–orbit coupling."], "structure": {"origin_choice": 2, "cell": {"a": 11.209, "c": 7.225}, "sites": [["Ba", "4a", 0, 0.75, 0.125], ["Cu", "8d", 0, 0, 0.5], ["Au", "4b", 0, 0.25, 0.375], ["Au", "32i", 0.121, 0.0465, 0.1892]], "relaxed_in": "r²SCAN", "starting_structure": "a calculated one from the Alexandria database"}, "values": {"mean_charges_e": {"Ba": 1.43, "Cu": 0.37, "Au": -0.24}, "mean_basin_volumes_Å3": {"Ba": 24.3, "Cu": 11.8, "Au": 19.9}}, "ground_state": {"method": "r²SCAN", "program": "our DFT code", "energy_above_hull_meV_per_atom": 15, "magnetic_order": "none"}, "run_times": {"this_property": ["Our DFT code, r²SCAN single point with Bader charges (24 atoms, 256 k-points): 41 s on 16 vCPUs (Intel Xeon)."]}}